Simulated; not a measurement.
{"title": "A matched pair for the selective deposition of Ru: Ru(tmm)(CO)₃, with EtOH as the inhibitor, on Co(0001) and on SiO₂", "precursor": "Ru(tmm)(CO)₃ [tricarbonyl(trimethylenemethane)ruthenium]", "inhibitor": "EtOH [ethanol]", "co-reactant": "H₂ [hydrogen]", "series": ["Selective deposition: Ru(tmm)(CO)₃ [tricarbonyl(trimethylenemethane)ruthenium], after EtOH [ethanol], on two surfaces. The first is each member in turn, and the second is amorphous SiO₂ with 4.1 OH per nm²", "Selective deposition: Ru(tmm)(CO)₃ [tricarbonyl(trimethylenemethane)ruthenium], after each inhibitor, on two surfaces. The first is bare Co(0001), and the second is amorphous SiO₂ with 4.1 OH per nm²"], "method": "Plane-wave PAW DFT, on periodic slabs. Learned potentials quenched any glass and proposed the poses and paths, and r²SCAN+rVV10 refined the lowest, so it gives the structures, bond lengths and charges. The other functionals' energies are single points on those structures, with hybrids only where the slab has a gap. A lower pose or path may exist, and only a few sorts of first reaction were searched. On a layer those were up to three sorts at what is left of the surface, and one attack on the inhibitor.", "known_errors": "Such calculations failed our test of whether they predict a measured selectivity. A kinetic rule, which we fixed beforehand, turned their energies into a call of growth on one surface, on the other, or with no selectivity. It was right for 22 of 50 published cases (44%), where always saying “no selectivity” is right for 25. Of the 25 selective cases it got 6 and had 3 backwards, and it called 9 of the other 25 selective. Where all the functionals agreed it was right for 19 of 38. On 24 further cases it got 11, as does that same guess. This tests the slabs, the energies and that rule together, and says nothing of any one energy's accuracy. The simpler comparisons of rates that are given here weren't tested themselves, and neither they nor the methods' agreement should be read as a forecast of whether or where a film grows. Each surface is one small, ideal patch, which is taken to stay as it is. A rate is that of the most reactive site that was found, however scarce, so a face with few such sites can seem as reactive as one with many. Steps, grain boundaries, dirt, later reactions, the precursor's decomposition in the gas and the growth of nuclei are left out, so a ratio of first steps' rates isn't a film's selectivity. This method's transition states missed our check against measurements: r²SCAN+rVV10 put 18 of 19, mostly of small molecules on silicon and metals, lower against the gas than experiments do, and was off by 0.38 eV on average (76% of their mean size, or 3.7 decades in a rate at 250 °C), and rev-vdW-DF2 by 0.30 eV (59%). A second check judged r²SCAN+rVV10's mean errors by pass marks that we fixed beforehand. Its measurements are mostly of small molecules, and its desorptions mostly of weakly bound ones, near 200 K. The 55 free-energy barriers to desorption from metals were 22% off, mostly too high, which passes, but is no better than guessing one value for all (rev-vdW-DF2 was 30% off, mostly too low, and misses). Without Au and Ag r²SCAN+rVV10's error is 32%, which would miss. The 31 on bare oxides and graphite were 18% off, which passes (rev-vdW-DF2 was 29% off, and misses). The 20 prefactors of desorption were 1.5 decades off, mostly too high, which only just passes, but is no better than guessing one value for all. The 16 free-energy barriers to a first reaction on metals were 26% off, mostly too low, which misses (rev-vdW-DF2 was 26% off, mostly too low, and misses). The 14 free-energy barriers to a layer's decomposition on metals were 51% off, mostly too high, which misses, and is no better than guessing one value for all (rev-vdW-DF2 was 50% off, and misses). The worst was four times too high, in a perfect layer that left its fragments no free site, and 3 more layers gave no value. The 10 chances that a precursor reacts at a collision were 4.2 decades off, too high in 8, which misses, and is no better than guessing one value for all (rev-vdW-DF2 was 4.0 decades off, too high in 8, and misses). About half of those references are our estimates from the dose that saturates a face, whereas the calculation is for its best site. The 12 chances that H₂ or CH₄ reacts at a collision with a metal were 1.6 decades off, too high in 12, which passes (rev-vdW-DF2 was 1.0 decades off, too high in 10, and passes). The 43 full layers' densities were 27% off, which misses. On metals the outcome was right for 42 of 43 molecules that react on heating, and 18 of 27 that leave whole, which misses. Another 5 of its slowest cases hadn't ended. No rate was checked for a precursor of Mo, Ru or Hf, on a native oxide, or for any precursor on a layer. The SiO₂ slab isn't in its lowest form. The values here count from the slab as it was prepared, unless they say otherwise.", "definitions": "Energies are electronic ones, in eV, with no zero-point term. A binding energy, a top and a reaction energy count from the surface and the molecule apart, and are negative where they lie lower. A reaction's top is its highest saddle, or what stands in for one, and its products may lie higher still. Its barrier is that top above the whole molecule's bound state, as it's given. No barrier was searched between that state and the gas or a path's start, so the desorption barrier is taken as the binding's size. A reaction's values are those of the site where its path was followed, and its product may lie lower at another. A table of the fastest reaction's rates takes each method's own fastest at each temperature. But on a layer each reaction's way in from the gas was followed too, and gives the top where it's the harder step. A layer's loss counts from the intact layer, with any co-reactant apart. It's that of one of the better-held molecules, so a weaker one may go sooner, and the last ones later. A method that has no value for it is given r²SCAN+rVV10's in the fates. Those and the uptakes are a freshly dosed layer's, before any co-reactant. A star marks what is bound to the surface, and ·H a molecule or ligand that has taken up a hydrogen.", "rates": {"about": "Rates are by transition-state theory, from each named method's energies on r²SCAN+rVV10's structures, with a value for each temperature. The spread is the range of the methods' logarithms. rev-vdW-DF2 and optB88-vdW are close kin, so their agreement shows little. Gases are ideal, with their translation, rigid rotation, symmetry number and spin. Calculated vibrations are r²SCAN+rVV10's harmonic ones, of the whole molecule and of the surface's light atoms that it engages. A small imaginary one counts as real, and any under 50 cm⁻¹ is raised to that. Estimated vibrations come from a rule of ours, which turns a gas's rigid motions into soft vibrations and is fitted to calculated ones, so their prefactors are only typical ones. On 919 calculated states, most of them outside that fit, it misses the free energy's thermal part by 12% on average (about 13-fold in a rate at 280 °C), and by far more with bulky ligands, so it's shifted to match a like calculated state where there is one. For a bulky precursor that is bonded or reacting on an insulator's layer, that shift instead comes from fits of ours to how tightly its structure is held, made on about 4,000 calculated states. With each face left out in turn, they miss those states' thermal part by 5% on average (about threefold in a rate at 250 °C). They're less sure in the most crowded states, and at a top that is no saddle. On a conductor's layer the same fits are used, and are less sure, since they were made on insulators. They're corrected there by half of their mean miss on the clean face, for that precursor or else for others. Every site is taken to cover 0.2 nm², to match the calculated one, to ignore its neighbours and to trap each molecule that strikes it while it's empty. Desorption follows from that by detailed balance. “At once” marks a constant over kT/h, about 10¹³ s⁻¹, where this theory fails and no spread is given. A reaction's rate is how fast an unreacted site is converted for good, if that were its only reaction. A product can fall back until its by-product leaves, or until a further step uses it up, which is assumed to take a second. Only the time that a site spends unreacted is counted, so a rate can exceed that step's. A layer's group that leaves as a molecule counts as lost only once it's in the gas. An H atom that splits off an arriving molecule on a metal is assumed not to return. The rate includes the wait for a molecule, so it can't exceed the collisions, and methods that all reach that limit may still differ on the barrier. Tunnelling, other conformers and a weakly bound molecule's free gliding are left out, so the spread isn't the whole error. These are single steps on an ideal face, and not rates of growth.", "celsius": [150, 250, 350], "pressures_Pa": {"precursor": 10, "inhibitor": 100, "co-reactant": 100}}, "surfaces": {"Co(0001)": {"is": "bare Co(0001)", "work_function_eV": {"r²SCAN+rVV10": 5.11}}, "SiO₂": {"is": "amorphous SiO₂ with 4.1 OH per nm²", "note": "This is one patch of 1.5 nm² of one glass, whose sites differ from each other and from other patches'. It has strained small rings, and hollows about 5 Å deep.", "its_form_here": "These are the values of another form of the surface, 0.02 eV below the prepared one in r²SCAN+rVV10, to which it relaxed once a molecule was taken off.", "slab's_band_edges_from_the_vacuum_eV": {"r²SCAN+rVV10": {"highest_filled": -7.92, "lowest_empty": -1.73}, "HSE06-D3(BJ)": {"highest_filled": -8.86, "lowest_empty": -1.55}}}}, "precursor_on_the_clean_surfaces": {"Co(0001)": {"cell": "0.84 nm², 64 atoms before the gas, 3×3 k-points and 540 eV", "doubts": ["Some of these results are doubtful; see the notes after them."], "whole_molecule": {"held_by": "7 bonds between its C and the face's Co and 4 bonds between its Ru and the face's Co", "shortest_distances_Å": {"its C to the face's Co": 1.92, "its Ru to the face's Co": 2.51}, "its_most_stretched_bond": "Ru–C, by 59%", "bader_charge_of_the_bound_molecule_e": -1.23, "binding_energy_eV": {"r²SCAN+rVV10": -3.01, "rev-vdW-DF2": -2.68, "optB88-vdW": -2.54, "spread": "0.47 eV (16%)"}, "vibrations": "calculated", "desorption": {"log10_prefactor_per_second_at_250_C": 18.6, "log10_rate_constant_per_second": {"r²SCAN+rVV10": [-17.8, -10.9, -6.1], "rev-vdW-DF2": [-13.8, -7.6, -3.4], "optB88-vdW": [-12.2, -6.3, -2.3], "spread": [5.6, 4.6, 3.8]}}}, "fastest_reaction_by_r²SCAN+rVV10_at_250_C": {"equation": "Ru(tmm)(CO)₃ → C₇H₅O₃Ru* + H*, by C–H scission", "doubts": ["Some of these results are doubtful; see the notes after them."], "sort": "scission of one of its C–H bonds", "lengths_at_its_top_Å": {"C–H, parting": 1.73}, "bader_charge_of_the_gas's_atoms_at_its_end_e": -1.85, "reaction_energy_eV": {"r²SCAN+rVV10": -2.9, "rev-vdW-DF2": -2.62, "optB88-vdW": -2.41, "spread": "0.49 eV (17%)"}, "vibrations": "calculated and estimated", "log10_prefactor_per_second_at_250_C": 13.3, "notes_on_the_results": {"doubts": ["By r²SCAN+rVV10 at 250 °C its H could return within a second, so its rate holds only if that H is carried off."]}}, "other_reactions": [{"equation": "Ru(tmm)(CO)₃ → Ru(tmm)(CO)₂* + CO*", "r²SCAN+rVV10": {"reaction_energy_eV": -3.2}, "notes_on_the_results": {"doubts": ["At 250 °C its product mostly falls back."]}}], "notes_on_the_results": {"doubts": ["The bound molecule has a bond far longer than in the gas (Ru–C, by 59%), so it's only loosely called whole. Its binding, and the barriers that count from it, are those of a molecule that has already opened or partly come apart."]}}, "SiO₂": {"cell": "1.45 nm², 101 atoms before the gas, 1×1 k-points and 540 eV", "whole_molecule": {"held_by": "1 hydrogen bond between its O and the face's H", "shortest_distances_Å": {"its O to the face's H": 2.04}, "bader_charge_of_the_bound_molecule_e": 0.04, "binding_energy_eV": {"r²SCAN+rVV10": -0.86, "rev-vdW-DF2": -0.73, "optB88-vdW": -1.06, "HSE06-D3(BJ)": -0.93, "ωB97M-V": -0.89, "spread": "0.33 eV (38%)"}, "vibrations": "calculated", "desorption": {"log10_prefactor_per_second_at_250_C": 17.6, "log10_rate_constant_per_second": {"r²SCAN+rVV10": [8.8, 10.5, 11.6], "rev-vdW-DF2": [10.3, 11.7, 12.7], "optB88-vdW": [6.3, 8.5, 9.9], "HSE06-D3(BJ)": [7.9, 9.8, 11.0], "ωB97M-V": [8.4, 10.2, 11.4], "spread": [4.0, 3.2, 2.8]}}}, "fastest_reaction_by_r²SCAN+rVV10_at_250_C": {"equation": "O–H* + Ru(tmm)(CO)₃ → O–Ru(CO)₃(tmm·H)*", "doubts": ["Some of these results are doubtful; see the notes after them."], "sort": "addition of the face's O–H to its tmm ligand and its Ru", "lengths_at_its_top_Å": {"O–H, parting": 1.51, "H–C, forming": 1.3, "Ru–O, forming": 3.41}, "bader_charge_of_the_gas's_atoms_at_its_end_e": 0.73, "reaction_energy_eV": {"r²SCAN+rVV10": -1.23, "rev-vdW-DF2": -1.05, "optB88-vdW": -1.39, "HSE06-D3(BJ)": -1.19, "ωB97M-V": -1.33, "spread": "0.34 eV (28%)"}, "vibrations": "calculated", "log10_prefactor_per_second_at_250_C": 12.0, "notes_on_the_results": {"doubts": ["By r²SCAN+rVV10 at 250 °C its product mostly falls back, so its rate rests on the assumed further step, and would be higher if that is quicker.", "Its reaction energy is that of a lower form of the product, to which no way was calculated."]}}, "other_reactions": [{"equation": "Ru(tmm)(CO)₃ → Ru(tmm)(CO)₂* + CO", "doubts": ["Some of these results are doubtful; see the notes after them."], "r²SCAN+rVV10": {"reaction_energy_with_the_by_product_in_the_gas_eV": 0.93}, "notes_on_the_results": {"doubts": ["Its saddle is very loose, or another motion's."]}}]}}, "inhibitor_on_the_clean_surfaces": {"Co(0001)": {"cell": "0.84 nm², 64 atoms before the gas, 3×3 k-points and 540 eV", "whole_molecule": {"held_by": "1 bond between its O and the face's Co", "shortest_distances_Å": {"its O to the face's Co": 2.12}, "bader_charge_of_the_bound_molecule_e": 0.0, "binding_energy_eV": {"r²SCAN+rVV10": -0.78, "rev-vdW-DF2": -0.63, "optB88-vdW": -0.69, "spread": "0.15 eV (19%)"}, "vibrations": "calculated", "desorption": {"log10_prefactor_per_second_at_250_C": 16.1, "log10_rate_constant_per_second": {"r²SCAN+rVV10": [8.0, 9.5, 10.6], "rev-vdW-DF2": [9.8, 11.0, 11.8], "optB88-vdW": [9.0, 10.4, 11.3], "spread": [1.8, 1.5, 1.2]}}}, "fastest_reaction_by_r²SCAN+rVV10_at_250_C": {"equation": "EtOH → OEt* + H*, by O–H scission", "sort": "scission of its O–H bond", "lengths_at_its_top_Å": {"O–H, parting": 1.47}, "bader_charge_of_the_gas's_atoms_at_its_end_e": -0.94, "vibrations": "calculated and estimated", "log10_prefactor_per_second_at_250_C": 12.8}, "other_reactions": [{"equation": "EtOH → C₂H₅O* + H*, by C–H scission"}]}, "SiO₂": {"cell": "1.45 nm², 101 atoms before the gas, 1×1 k-points and 540 eV", "whole_molecule": {"held_by": "1 hydrogen bond between its O and the face's H and 1 hydrogen bond between its H and the face's O", "shortest_distances_Å": {"its O to the face's H": 1.59, "its H to the face's O": 1.91}, "bader_charge_of_the_bound_molecule_e": 0.04, "binding_energy_eV": {"r²SCAN+rVV10": -1.0, "rev-vdW-DF2": -0.98, "optB88-vdW": -1.11, "HSE06-D3(BJ)": -1.01, "ωB97M-V": -0.96, "spread": "0.15 eV (15%)"}, "vibrations": "calculated", "desorption": {"log10_prefactor_per_second_at_250_C": 17.0, "log10_rate_constant_per_second": {"r²SCAN+rVV10": [6.3, 8.3, 9.7], "rev-vdW-DF2": [6.5, 8.5, 9.9], "optB88-vdW": [5.0, 7.3, 8.8], "HSE06-D3(BJ)": [6.1, 8.2, 9.6], "ωB97M-V": [6.7, 8.7, 10.0], "spread": [1.7, 1.4, 1.2]}}}, "fastest_reaction_by_r²SCAN+rVV10_at_250_C": {"equation": "OH* + EtOH → OEt* + H₂O", "doubts": ["Some of these results are doubtful; see the notes after them."], "sort": "condensation of its O–H with the face's O–H group", "lengths_at_its_top_Å": {"O–H, parting": 1.16, "Si–O, forming": 1.79, "H–O, forming": 1.18}, "reaction_energy_with_the_by_product_in_the_gas_eV": {"r²SCAN+rVV10": -0.16, "rev-vdW-DF2": -0.16, "optB88-vdW": -0.21, "HSE06-D3(BJ)": -0.16, "ωB97M-V": -0.19, "spread": "0.05 eV (31%)"}, "desorption_barrier_of_the_by_product_eV": "The products lie under 0.1 eV higher apart than where the path ended, which may be a strained state.", "vibrations": "calculated", "log10_prefactor_per_second_at_250_C": 11.5, "notes_on_the_results": {"doubts": ["A stretch of its way has no located saddle, and a higher one may lie there.", "One of its bonds parts where no saddle was located, so its saddle is that of another stage."]}}, "other_reactions": [{"equation": "EtOH → OEt* + H*, by O–H scission, opening one of the face's Si–O bonds", "notes_on_the_results": {"doubts": ["At 250 °C its product mostly falls back.", "A path with a saddle 0.37 eV lower was passed over, for its poorer product or its other stages."]}}]}}, "inhibitor_layers": {"Co(0001)": {"height_Å": 4.5, "bonds_to_the_face": {"O–Co": {"for_each_molecule": 3.0, "mean_Å": 2.0}}, "share_of_the_face_hidden_from_above": 0.95, "widest_opening_from_above_Å": 0.4, "widest_opening_with_one_missing_Å": 2.7, "energy_of_adding_the_first_eV": {"r²SCAN+rVV10": -1.08, "rev-vdW-DF2": -0.83, "optB88-vdW": -0.92, "spread": "0.25 eV (23%)"}, "loss_by_heat": {"equation": "C₂H₅O* → C₂H₄O + H*", "doubts": ["Some of these results are doubtful; see the notes after them."], "reaction_energy_with_the_by_product_in_the_gas_eV": {"r²SCAN+rVV10": 1.37, "rev-vdW-DF2": 1.07, "optB88-vdW": 1.22, "spread": "0.30 eV (22%)"}, "vibrations": "calculated", "log10_rate_per_molecule_per_second": {"r²SCAN+rVV10": [3.2, 5.1, 6.4], "rev-vdW-DF2": [3.4, 5.2, 6.5], "optB88-vdW": [2.0, 4.2, 5.6], "spread": [1.4, 1.0, 0.9]}, "notes_on_the_results": {"doubts": ["The layer is crowded, in that its weakest molecule gains 0.6 eV less than a lone one in r²SCAN+rVV10. Any one molecule's loss can relieve that, so a fast loss may only thin the layer."]}}}, "SiO₂": {"form": "a layer of C₂H₅O from EtOH, held by O–Si bonds, in place of some of the face's OH (EtOH + OH* → C₂H₅O* + H₂O)", "molecules_in_the_cell": 5, "molecules_per_nm2": 3.4, "height_Å": 2.1, "bonds_to_the_face": {"O–Si": {"for_each_molecule": 1.0, "mean_Å": 1.61}}, "hydrogen_bonds": {"the face's O–H to its O": {"for_each_molecule": 0.2, "mean_Å": 2.04}}, "share_of_the_face_hidden_from_above": 0.62, "widest_opening_from_above_Å": 4.2, "widest_opening_with_one_missing_Å": 4.8, "face's_protons_left_in_the_cell": {"O–H": 1}, "energy_of_adding_the_first_eV": {"r²SCAN+rVV10": -0.2, "rev-vdW-DF2": -0.21, "optB88-vdW": -0.29, "HSE06-D3(BJ)": -0.23, "ωB97M-V": -0.24, "spread": "0.09 eV (45%)"}, "loss_by_heat": {"equation": "C₂H₅O* + H* → EtOH", "doubts": ["Some of these results are doubtful; see the notes after them."], "reaction_energy_with_the_by_product_in_the_gas_eV": {"r²SCAN+rVV10": 2.22, "rev-vdW-DF2": 2.04, "optB88-vdW": 2.22, "HSE06-D3(BJ)": 2.13, "ωB97M-V": 2.23, "spread": "0.19 eV (9%)"}, "vibrations": "calculated", "log10_rate_per_molecule_per_second": {"r²SCAN+rVV10": [-8.2, -3.4, -0.4], "rev-vdW-DF2": [-6.0, -1.8, 0.8], "optB88-vdW": [-8.2, -3.4, -0.2], "HSE06-D3(BJ)": [-7.1, -2.7, 0.0], "ωB97M-V": [-8.3, -3.6, -0.7], "spread": [2.3, 1.8, 1.5]}, "notes_on_the_results": {"doubts": ["Another proposed path, which might be lower, came to nothing in DFT.", "The step C₂H₅O* + H* → EtOH uses up a cell's 1 remaining acidic H, so by itself it can take at most 1 of its 5 molecules, and only thins the layer."]}}, "loss_by_H₂": {"equation": "C₂H₅O* + H₂ → EtOH + H*", "doubts": ["Some of these results are doubtful; see the notes after them."], "reaction_energy_with_the_by_product_in_the_gas_eV": {"r²SCAN+rVV10": 1.33, "rev-vdW-DF2": 1.22, "optB88-vdW": 1.37, "HSE06-D3(BJ)": 1.21, "ωB97M-V": 1.31, "spread": "0.16 eV (12%)"}, "vibrations": "calculated", "log10_rate_per_molecule_per_second": {"r²SCAN+rVV10": [-22.4, -17.4, -14.0], "rev-vdW-DF2": [-21.8, -16.9, -13.6], "optB88-vdW": [-22.5, -17.4, -14.0], "HSE06-D3(BJ)": [-22.2, -17.2, -13.8], "ωB97M-V": [-23.6, -18.4, -14.8], "spread": [1.8, 1.5, 1.2]}, "notes_on_the_results": {"doubts": ["One of its bonds parts where no saddle was located, so its saddle is that of another stage."]}}, "notes_on_the_results": {"doubts": ["By r²SCAN+rVV10 this form wouldn't be taken up in 100 s at 100 Pa and then stay for a second, between 100 and 300 °C, so the layer may not form."]}}}, "precursor_on_a_full_layer": {"Co(0001)": {"note": "These take the layer as given, though r²SCAN+rVV10 doesn't show it to stay at 150 or 250 or 350 °C.", "not_searched": ["No attack on the inhibitor was searched, since none of the usual sorts suits it and this precursor."], "whole_molecule": {"held_by": "no bond or hydrogen bond, going by distances", "shortest_distances_Å": {"its O to an inhibitor's H": 2.59}, "height_of_its_Ru_above_the_undisturbed_layer's_highest_heavy_atom_Å": 3.5, "bader_charge_of_the_bound_molecule_e": -0.02, "binding_energy_eV": {"r²SCAN+rVV10": -0.39, "rev-vdW-DF2": -0.3, "optB88-vdW": -0.48, "spread": "0.18 eV (46%)"}, "vibrations": "estimated", "desorption": {"log10_rate_constant_per_second": {"r²SCAN+rVV10": ["at once", "at once", "at once"], "rev-vdW-DF2": ["at once", "at once", "at once"], "optB88-vdW": ["at once", "at once", "at once"]}}}, "fastest_reaction_by_r²SCAN+rVV10_at_250_C": {"equation": "Ru(tmm)(CO)₃ → C₇H₅O₃Ru* + H*, by C–H scission", "doubts": ["Some of these results are doubtful; see the notes after them."], "sort": "scission of one of its C–H bonds", "lengths_at_its_top_Å": {"C–H, parting": 1.61}, "reaction_energy_eV": {"r²SCAN+rVV10": 0.79, "rev-vdW-DF2": 1.01, "optB88-vdW": 0.92, "spread": "0.22 eV (28%)"}, "vibrations": "estimated", "log10_prefactor_per_second_at_250_C": 12.0, "notes_on_the_results": {"doubts": ["By r²SCAN+rVV10 at 250 °C its H could return within a second, so its rate holds only if that H is carried off.", "Its saddle wasn't followed down to the reactants and the products.", "The search moved inhibitors by up to 2.6 Å across the face, and the energies include that. No barrier to those moves was calculated, so the layer may block more than this shows."]}}}, "SiO₂": "It wasn't calculated, since this layer isn't shown to stay at any of these temperatures, by any of the methods."}, "precursor_on_a_layer_with_one_molecule_missing": {"Co(0001)": {"note": "These take the layer as given, though r²SCAN+rVV10 doesn't show it to stay at 150 or 250 or 350 °C.", "not_searched": ["No attack on the inhibitor was searched, since none of the usual sorts suits it and this precursor."], "whole_molecule": {"held_by": "no bond or hydrogen bond, going by distances", "shortest_distances_Å": {"its H to an inhibitor's H": 2.24}, "height_of_its_Ru_above_the_undisturbed_layer's_highest_heavy_atom_Å": 2.7, "bader_charge_of_the_bound_molecule_e": -0.02, "binding_energy_eV": {"r²SCAN+rVV10": -0.52, "rev-vdW-DF2": -0.41, "optB88-vdW": -0.64, "spread": "0.23 eV (44%)"}, "vibrations": "estimated", "desorption": {"log10_rate_constant_per_second": {"r²SCAN+rVV10": [12.7, "at once", "at once"], "rev-vdW-DF2": ["at once", "at once", "at once"], "optB88-vdW": [11.2, 12.4, "at once"]}}}, "notes_on_the_results": {"doubts": ["The search met a form of the layer that lies 0.18 eV below the one that it was given, and its energies count from that."]}}, "SiO₂": "It wasn't calculated, since this layer isn't shown to stay at any of these temperatures, by any of the methods."}, "comparison": {"about": "These are calculated steps on ideal slabs, and no forecast of whether or where a film grows, even where the methods agree. A rule that we built on such steps called 22 of 50 published cases of selective deposition rightly (44%), where always saying “no selectivity” gets 25. What follows comes from the same states as the rates above. The precursor's uptake is how often an empty site gains it for at least a second. Where the bound molecule stays that long, every collision is assumed to count, less any that a calculated saddle before that state turns back. Otherwise it's the collisions times the chance of its likeliest reaction that leaves its central atom there. It has a range where a product can fall back or carry that atom off, or where the whole molecule, if it ignored its neighbours, would fill most sites but leaves within a second, as the further step that uses that state up takes a second or no time. Where r²SCAN+rVV10 has a by-product leave within that second, its calculated exit is the further step, and gives no range. By our own criterion the inhibitor stays where a lone molecule takes the layer's form within 100 s at 100 Pa, and then can't return to the gas within a second. A form that loses an H to a metal, or an acidic one to a bare metallic nitride's N or a metal's adsorbed O (whose hop to the metal is assumed), stays instead unless it's over 0.2 eV uphill in free energy, with that H adsorbed or gone as H₂ at 0.1 Pa, and always where we lack the H's energy. The layer is then taken to be complete, unless heat removes one of its molecules, or takes one over the top of a scission on a metal (other than a β hydrogen's), within a second, which may only thin it, and the precursor then has no rate. Nor has it where a form that wouldn't last crosses such a top, or loses one of two fragments other than H, sooner than it returns to the gas. Otherwise, where no form stays the surface is taken to be clean, though a few molecules may still break there, and where only another form does, whose layer wasn't calculated, the precursor has no rate. A layer is full by our own cut-off on what a further molecule gains, and a missing molecule's site is as it was before the inhibitor came. Further bonds, cross-links and reactions of a molecule's leftover ligands are left out, and only a few sorts of loss were searched. A form that has given off a by-product is assumed not to return, though on a hydroxylated oxide it might, by taking a neighbouring OH's proton.", "the_inhibitor's_fate": {"Co(0001)": {"r²SCAN+rVV10": ["thins or decomposes", "thins or decomposes", "thins or decomposes"], "rev-vdW-DF2": ["thins or decomposes", "thins or decomposes", "thins or decomposes"], "optB88-vdW": ["thins or decomposes", "thins or decomposes", "thins or decomposes"]}, "SiO₂": {"r²SCAN+rVV10": ["reacts too slowly to stay", "reacts too slowly to stay", "reacts too slowly to stay"], "rev-vdW-DF2": ["reacts too slowly to stay", "reacts too slowly to stay", "reacts too slowly to stay"], "optB88-vdW": ["reacts too slowly to stay", "reacts too slowly to stay", "reacts too slowly to stay"], "HSE06-D3(BJ)": ["reacts too slowly to stay", "reacts too slowly to stay", "reacts too slowly to stay"], "ωB97M-V": ["reacts too slowly to stay", "reacts too slowly to stay", "reacts too slowly to stay"]}}, "log10_of_the_precursor's_uptake_on_Co(0001)_over_that_on_SiO₂": {"without the inhibitor": {"r²SCAN+rVV10": [7.6, 8.0, "7.0 to 9.6"], "rev-vdW-DF2": [8.5, "7.9 to 9.6", "7.5 to 11.0"], "optB88-vdW": [4.5, "4.7 to 6.4", "4.8 to 8.3"], "spread": [4.0, 3.3, 2.7]}}, "at_250_C": {"the inhibitor": "By r²SCAN+rVV10, on Co(0001) the inhibitor thins or decomposes, and on SiO₂ it reacts too slowly to stay. On Co(0001) heat removes a better-held molecule of the layer in about 10^-5 s (C₂H₅O* → C₂H₄O + H*, +1.4 eV), which may only thin it, as it's crowded. What that leaves can differ from the calculated gap. On SiO₂ the inhibitor would react in about 10^2.5 s, so a longer dose or a slightly lower barrier would leave some of it.", "without the inhibitor": "By r²SCAN+rVV10, on Co(0001) the precursor binds by 3.0 eV and stays, and is assumed to be taken up at every collision, which is an upper limit, as any barrier on its way in is left out. On Co(0001) its bound state already has a bond far longer than in the gas, and so is partly reacted. On SiO₂ the precursor is taken up by reacting (O–H* + Ru(tmm)(CO)₃ → O–Ru(CO)₃(tmm·H)*), at about 10^-4 s⁻¹. Its calculated uptake is at least tenfold faster on Co(0001) by all 3 methods."}}, "run_times": {"about": "Measured hours of all the calculations that this pair draws on, most of which other records share. A card is a GPU.", "programs": ["dft", "dft", "PET-MAD-S 1.6.0", "PET-OMat-S 1.0.0", "simple-dftd3 1.7"], "r²SCAN+rVV10": {"core_hours": 3527.42}, "rev-vdW-DF2": {"core_hours": 198.88}, "optB88-vdW": {"core_hours": 190.22}, "HSE06-D3(BJ)": {"core_hours": 1.59, "card_hours": 0.15}, "ωB97M-V": {"core_hours": 5.57, "card_hours": 0.31}, "searches, and other runs": {"core_hours": 922.77, "card_hours": 0.28}}}